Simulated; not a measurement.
{"formula": "CaGeO3", "space_group": "P-1", "property": "point defect", "of": {"defect": "interstitial H"}, "method": {"name": "HSE06 supercell at one k-point, with the atoms held where r²SCAN left them after a search in PBEsol, and corrected for its size", "program": "VASP 6.6.1, with our DFT code for the band gap and the permittivities, and pydefect 0.10.1 for the correction", "known_error": "Hydrogen's levels were 0.09 eV from measured ones on average in eight semiconductors, though in wide gaps it came out deep where a shallow state is also seen."}, "notes": ["Charges from +1 to −1 were calculated, in a supercell of 90 atoms whose images lie 10.7 Å apart. There, at one mean-value k-point, away from Γ, VASP relaxed eleven defect structures with PBEsol, and then, with r²SCAN, the best at each charge that the defect held. A relaxation stops, often at its first step in the second functional, once it is predicted to gain under 4 meV more in the first or 8 meV in the second, and that gain is counted. One that runs out of steps may have up to 50 meV left. The size correction (after Kumagai and Oba) uses a static permittivity of 8.3 to 14.5 by axis.", "Only its likeliest places were calculated, so a lower one may have been missed. Only the nearest neighbours are listed, so longer bonds may be left out.", "The remaining notes are on the crystal's structure and ground state.", "A crystal with this formula and space group has been made, but this one began from another, predicted structure, and needn't have the same arrangement of atoms.", "The gap in r²SCAN is typically 20 to 30% too narrow, by our tests."], "caution": "Some of these results are doubtful; see the notes after them.", "structure": {"cell": {"a": 6.835, "b": 6.846, "c": 9.399, "alpha": 84.84, "beta": 70.65, "gamma": 77.32}, "sites": [["Ca", "2i", 0.0652, 0.4325, 0.1678], ["Ca", "2i", 0.2436, 0.2746, 0.4924], ["Ca", "2i", 0.2821, 0.8932, 0.8681], ["Ge", "2i", 0.1505, 0.9091, 0.2162], ["Ge", "2i", 0.2781, 0.7748, 0.4965], ["Ge", "2i", 0.4786, 0.4427, 0.8093], ["O", "2i", 0.0288, 0.2451, 0.7408], ["O", "2i", 0.0905, 0.1015, 0.0964], ["O", "2i", 0.0947, 0.6247, 0.5651], ["O", "2i", 0.1984, 0.9793, 0.3776], ["O", "2i", 0.2246, 0.5455, 0.9171], ["O", "2i", 0.3617, 0.8837, 0.6165], ["O", "2i", 0.3737, 0.3717, 0.2286], ["O", "2i", 0.4096, 0.7788, 0.104], ["O", "2i", 0.4803, 0.358, 0.634]], "relaxed_in": "r²SCAN", "starting_structure": "a calculated one from the Alexandria database"}, "values": {"host_band_gap_eV": 5.22, "stable_charges": [1, -1], "transition_levels": [{"charges": "+1/-1", "above_valence_band_eV": 4.21, "below_conduction_band_eV": 1.01}]}, "ground_state": {"method": "r²SCAN", "program": "our DFT code", "energy_above_hull_meV_per_atom": 21, "magnetic_order": "none"}, "notes_on_the_results": {"notes": ["VASP then ran HSE06 on three of the defect's structures and on the perfect cell, with the atoms held. Those are the states that were stable in r²SCAN or might become so, and the hybrid hasn't tested any other charge. The valence-band top is the perfect cell's highest level, moved by r²SCAN's step from its k-point to the true top, and the gap of 5.2 eV is HSE06's by our DFT code.", "As the Fermi level rises through the gap, the defect's charge goes from +1 to −1. (+1/−1) lies 4.21 eV above the valence-band top and 1.01 eV below the conduction-band bottom. It takes more than one electron at once (negative U), and there the charge 0 lies 0.76 eV higher.", "Counting from the valence-band top, the study from r²SCAN's energies, in the same gap, has (+1/−1) at 4.09 eV.", "At a charge of +1, it has 1 O at 1.09 Å. At a charge of −1, it has 1 Ge at 1.60 Å and 1 Ca at 2.31 Å.", "HSE06 often makes so wide a gap too narrow, by a few tenths of an eV or, in the widest, by over 2 eV, so levels may lie further from one edge or both than is given, and one just inside the true gap may be missed.", "The remaining notes are on the crystal's structure and ground state.", "The crystal lies 21 meV per atom above another structure of this formula, one from the Materials Project in space group I4_1/a."]}, "run_times": {"this_property": ["Our DFT code, r²SCAN single point (30 atoms, 24 k-points): 34 s on 4 vCPUs (Intel Xeon).", "Our DFT code, HSE06 single point with band energies (30 atoms, 18 k-points, bands at 3 k-points): 4.2 min on 16 vCPUs (Intel Xeon).", "Our DFT code, r²SCAN single point with band energies (30 atoms, 60 k-points, bands at 4 k-points): 9 s on 16 vCPUs (AMD EPYC).", "Our DFT code, r²SCAN DFPT Γ-point phonons, permittivity and Born charges with their ground state (30 atoms, 24 k-points, further k-points of its own for the field's response): 79 s on 16 vCPUs (AMD EPYC).", "pydefect, finite-size charge corrections, 17 runs: 2 to 6 s each on 4 vCPUs, summing to 47 s.", "Its runs, timed or not, include those on the perfect crystal, and the semilocal search for the defect's structures."]}}